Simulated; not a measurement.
{"formula": "CaLaAgS3", "space_group": "Cmcm", "property": "effective masses", "method": {"name": "r²SCAN without spin–orbit coupling or phonons, as the bare bands' conductivity masses, averaged over each edge's carriers at 300 K", "program": "The DFT code and BoltzTraP2 26.3.1", "known_error": "In our tests against HSE06 with spin–orbit coupling, r²SCAN's mean masses were 8% off for the electrons of 12 semiconductors and 13% off for the holes of nine, which were mostly too light."}, "notes": ["A carrier's mass is the harmonic mean over directions.", "The distance to the next band is the least at one k-point, among the states within 0.1 eV of the edge.", "Coordinates of k are in the reciprocal axes of the conventional cell.", "The remaining notes are on the crystal's structure and ground state.", "r²SCAN puts Cu's and Ag's filled d levels too high, so such a compound's gap is typically 0.6 to 1.1 eV too narrow, and can close."], "structure": {"cell": {"a": 4.048, "b": 12.993, "c": 10.908}, "sites": [["Ag", "4c", 0, 0.4826, 0.25], ["Ca", "4c", 0, 0.758, 0.25], ["La", "4a", 0, 0, 0], ["S", "4c", 0, 0.1014, 0.25], ["S", "8f", 0, 0.3555, 0.0776]], "relaxed_in": "r²SCAN", "starting_structure": "a calculated one from the Alexandria database"}, "values": {"electron_mass_mₑ": 1.2, "electron_masses_by_direction_mₑ": {"along a": 0.65, "along c": 1.7, "along b": 2.4}, "electron_density_of_states_mass_mₑ": 1.5, "effective_density_of_conduction_states_at_300_K_per_cm3": 4.8e+19, "conduction_bottom_at": "zone-boundary point k = (0, 1, 0)", "distance_to_the_next_conduction_band_eV": 0.07, "hole_mass_mₑ": 1.6, "hole_masses_by_direction_mₑ": {"along c": 1.2, "along a": 1.5, "along b": 2.9}, "hole_density_of_states_mass_mₑ": 1.7, "effective_density_of_valence_states_at_300_K_per_cm3": 5.6e+19, "valence_top_at": "Γ", "distance_to_the_next_valence_band_eV": 0.04}, "ground_state": {"method": "r²SCAN", "program": "dft", "energy_above_hull_meV_per_atom": 113, "magnetic_order": "none"}, "run_times": {"this_property": ["r²SCAN single point with band energies, 2 runs (12 atoms, 48 k-points): 10 s (bands at 17 k-points) and 19 s (bands at 50 k-points) on 4 vCPUs (Intel Xeon).", "r²SCAN single point with band energies, 4 runs (12 atoms, 48 k-points): from 13 s (bands at 254 k-points) to 21 s (bands at 247 k-points) on 16 vCPUs (AMD EPYC), summing to 63 s.", "BoltzTraP2, band interpolation and Boltzmann transport (12 atoms, 6 bands, 532 irreducible k-points): 12 s on 4 vCPUs (Intel Xeon).", "Together these used 20 vCPU-minutes."]}}